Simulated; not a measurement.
{"formula": "CrRu3", "space_group": "Imm2", "property": "magnetic ordering temperature, exchange couplings and magnons", "method": {"name": "r²SCAN linear response, with a classical Monte Carlo", "program": "The DFT code and UppASD 6.0.2"}, "notes": ["The spins are turned slightly, with all the electrons free to relax, and the energy is mapped on E = −Σ J e·e over pairs of unit vectors, so a positive J favours parallel spins.", "The response is on a k-mesh of 900 points, with 92 empty bands and a smearing of 0.1 eV.", "The model leaves out anisotropy, which can hold a collinear order against a small gain.", "The Curie–Weiss temperature is much rougher than an ordering temperature, and can have the wrong sign where couplings compete.", "A coupling's neighbours are the number of such pairs that an atom of its first site has, on average.", "An element's sites are numbered as they come in the structure.", "The remaining notes are on the crystal's structure and ground state.", "r²SCAN puts the magnetic metals Cr, Fe and Co too low in energy beside many of their compounds, so one that has been made can seem unstable, most of all where that element is among its competing phases.", "r²SCAN can give a metal moments that are too large, or that the real one lacks, and can choose the wrong order."], "caution": "Some of these results are doubtful; see the notes after them.", "structure": {"cell": {"a": 2.692, "b": 8.535, "c": 4.657}, "sites": [["Cr", "2a", 0, 0, 0], ["Ru", "2b", 0, 0.5, 0.0025], ["Ru", "4d", 0, 0.2486, 0.6722]], "relaxed_in": "r²SCAN", "starting_structure": "a calculated one from the Alexandria database"}, "values": {"neel_temperature_K": null, "mean_field_temperature_K": null, "curie_weiss_temperature_K": 660, "model_keeps_the_order": false, "magnon_bandwidth_meV": null, "mean_spins_with_what_they_induce_μB": {"Cr": 1.58}, "chief_couplings": [{"pair": "Cr–Cr", "distance_Å": 2.69, "neighbours": 2, "spins": "opposed", "J_meV": -75.6}, {"pair": "Cr–Cr", "distance_Å": 5.04, "neighbours": 4, "spins": "parallel", "J_meV": 34.4}, {"pair": "Cr–Cr", "distance_Å": 5.04, "neighbours": 4, "spins": "opposed", "J_meV": 13.0}, {"pair": "Cr–Cr", "distance_Å": 5.38, "neighbours": 4, "spins": "parallel", "J_meV": 18.5}, {"pair": "Cr–Cr", "distance_Å": 5.38, "neighbours": 2, "spins": "parallel", "J_meV": 10.9}, {"pair": "Cr–Cr", "distance_Å": 6.32, "neighbours": 4, "spins": "opposed", "J_meV": 5.3}, {"pair": "Cr–Cr", "distance_Å": 6.32, "neighbours": 4, "spins": "parallel", "J_meV": 2.1}, {"pair": "Cr–Cr", "distance_Å": 7.12, "neighbours": 2, "spins": "opposed", "J_meV": 5.1}, {"pair": "Cr–Cr", "distance_Å": 7.12, "neighbours": 2, "spins": "opposed", "J_meV": 3.4}, {"pair": "Cr–Cr", "distance_Å": 8.3, "neighbours": 16, "spins": "half opposed", "J_meV": {"from": -0.7, "to": 1.5}}]}, "ground_state": {"method": "r²SCAN", "program": "dft", "energy_above_hull_meV_per_atom": 39, "magnetic_order": "antiferromagnetic"}, "notes_on_the_results": {"notes": ["In this calculation it is a metal. The moment on Ru2 (0.26 μB) counts as induced, and not as a spin.", "All of one atom's couplings add up to: Cr +295 meV. In such a sum each counts as positive where it favours this order. The model fades them out between 7 and 14 Å, and each sum is of the faded ones, though the chief couplings are given whole. Pairs that the crystal's symmetry relates have different couplings in this order, which no Heisenberg model on a rigid lattice would give. One cause may be that the order strains the cell, so that the pairs' lengths differ from those listed by up to 0.03 Å. The couplings are therefore averaged for all but the magnons, and then add up to: Cr +226 meV. In the model, parallel spins lie 28 meV per spin above this order, with the structure held.", "Cooled in UppASD, the model ends in another collinear order, 8.1 meV per spin below this order. That gain is 6.7% of the cooled state's energy. In that state the Cr–Cr pairs at 5.04 Å that are opposed in this order have a mean cosine of 0.00, and the Cr–Cr pairs at 5.04 Å that are parallel in this order have a mean cosine of 0.00.", "In a classical Monte Carlo (UppASD) the cooled state orders at 542 K, against 937 K in mean field. Since that state isn't the collinear order that was calculated, neither of its temperatures is given as a value. Couplings from small turns may not hold so far from the calculated order, so they suggest only that turning some spins would lower it.", "The remaining notes are on the crystal's structure and ground state.", "In its magnetic order, a distortion strains the crystal by up to 0.4% and shifts atoms by up to 0.04 Å, which is averaged out in the structure that is given."]}, "run_times": {"this_property": ["r²SCAN single point (8 atoms, 150 k-points, spin-polarised, light settings): 16 s on 4 vCPUs (Intel Xeon).", "r²SCAN single point with exchange couplings (8 atoms, 900 k-points, spin-polarised): 29 min on 16 vCPUs (AMD EPYC).", "UppASD, classical Heisenberg Monte Carlo temperature scan with the model's ground state and spin waves (2 spins and 214 couplings per cell, supercells of some thousands of spins): 66 s on 16 vCPUs (AMD EPYC).", "Together these used 8.0 vCPU-hours."]}}